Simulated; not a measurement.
{"formula": "LaPdPtGa2", "space_group": "P4/nmm", "property": "Bader charges", "method": {"name": "r²SCAN, with Bader's analysis of the density", "program": "our DFT code", "known_error": "In our tests on over 100 crystals, our DFT code's and VASP's mean charges of an element differed by 0.01 e in the median, and by about 0.3 e at most, in perchlorates, where our DFT code's match a calculation with all the electrons."}, "notes": ["Sites are numbered by element in the order of the structure's list, and are given only where an element's atoms differ by 0.05 e or more.", "A Bader charge is not an oxidation state: in a salt it's usually smaller, and in an alloy it also counts how the atoms share the space.", "Our own script averages the atoms' charges, and gives any maximum of the density on a bond between two like atoms of a non-metal or metalloid to those atoms.", "Electrons between the atoms, as in an electride, count as an atom's unless the density has a maximum there.", "The values leave out spin–orbit coupling."], "structure": {"origin_choice": 2, "cell": {"a": 4.422, "c": 10.011}, "sites": [["La", "2c", 0.25, 0.25, 0.2532], ["Pd", "2a", 0.75, 0.25, 0], ["Pt", "2c", 0.25, 0.25, 0.6299], ["Ga", "2b", 0.75, 0.25, 0.5], ["Ga", "2c", 0.25, 0.25, 0.8784]], "relaxed_in": "r²SCAN", "starting_structure": "a calculated one from the Open Quantum Materials Database"}, "values": {"mean_charges_e": {"La": 1.65, "Pd": -0.79, "Pt": -1.53, "Ga": 0.33}, "charges_of_unlike_sites_e": {"Ga1": 0.38, "Ga2": 0.28}, "mean_basin_volumes_Å3": {"La": 21.6, "Pd": 20.9, "Pt": 25.8, "Ga": 14.8}}, "ground_state": {"method": "r²SCAN", "program": "our DFT code", "energy_above_hull_meV_per_atom": 0, "magnetic_order": "none"}, "run_times": {"this_property": ["Our DFT code, r²SCAN single point with Bader charges (10 atoms, 432 k-points): 35 s on 4 vCPUs (AMD EPYC)."]}}